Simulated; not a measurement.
{"formula": "AsP3", "space_group": "Pm", "property": "electric field gradients and quadrupole couplings", "method": {"name": "r²SCAN+rVV10", "program": "dft", "known_error": "In our tests on 74 crystals, 83 quadrupole couplings of various elements lay typically 10% from the measured ones, and within 25% four times in five, though small ones can be far off."}, "notes": ["The gradients are for atoms at rest. Vzz is the tensor's principal value of largest size. A coupling is the size of eQVzz/h, for the isotope's tabulated quadrupole moment Q (Stone, IAEA, INDC(NDS)-0833, 2021). A site's number counts its element's sites in the structure's order."], "caution": "The crystal's structure or ground state is in some doubt; see the notes after the results.", "structure": {"cell": {"a": 4.569, "b": 3.377, "c": 5.617, "beta": 102.8}, "sites": [["As", "1a", 0, 0, 0], ["P", "1a", 0.286, 0, 0.4107], ["P", "1b", 0.6062, 0.5, 0.4066], ["P", "1b", 0.6556, 0.5, 0.0192]], "relaxed_in": "r²SCAN+rVV10", "starting_structure": "a calculated one from the Alexandria database"}, "values": {"sites": {"As": {"Vzz_1e21_V_per_m2": -13.9, "asymmetry": 0.21, "Vzz_axis": "at 64° to its shortest bond (to P)", "isotope": "75As", "quadrupole_coupling_size_MHz": 105, "highest_NQR_line_MHz": 52.7}, "P1": {"Vzz_1e21_V_per_m2": -8.23, "asymmetry": 0.03}, "P2": {"Vzz_1e21_V_per_m2": -8.25, "asymmetry": 0.01}, "P3": {"Vzz_1e21_V_per_m2": -6.82, "asymmetry": 0.21}}}, "ground_state": {"method": "r²SCAN+rVV10", "program": "dft", "energy_above_hull_meV_per_atom": 38, "magnetic_order": "none"}, "notes_on_the_results": {"notes": ["By Löwdin's projections, As's p orbital along the axis of Vzz holds 1.24 electrons, and the two across it 0.95 each on average. These counts move charge from anions to cations, so they compare only between sites with like neighbours, and to about 0.03 electron. In our tests such counts followed large changes of a gradient, but not always those of about 10%.", "The remaining notes are on the crystal's structure and ground state.", "In r²SCAN+rVV10, a gap as narrow as this crystal's is often half the real one, or less."]}, "run_times": {"this_property": ["r²SCAN+rVV10 single point with electric field gradients (4 atoms, 420 k-points): 11 s on 4 vCPUs (AMD EPYC).", "r²SCAN+rVV10 single point (4 atoms, 420 k-points): 15 s on 4 vCPUs (AMD EPYC).", "Together these used 1.7 vCPU-minutes."]}}